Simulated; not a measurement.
{"formula": "C18H34N4O6", "space_group": "P-1", "property": "relaxed structure and formation energy", "method": {"name": "r²SCAN+rVV10", "program": "dft", "known_error": "On molecular and organic crystals with hydrogen in our tests, none with a Hubbard U, it put 14 formation energies 0.1 eV per atom below their measured enthalpies, and made volumes 5% too small, on average. Its competing phases and elements may have used any of our builds. Put on one zero, their energies agreed within 0.13 meV per atom in nine of ten, but about one magnetic run in fifty ended in another state."}, "notes": ["The hull is built from a list of measured and predicted phases of these elements, in the same method. Most of those were relaxed by a learned potential and then loosely by DFT, which in a few left the potential's cell as it was.", "The formation energy leaves out zero-point energy, which matters with so much hydrogen, and in our tests those of compounds rich in N–H bonds lay 0.06 to 0.19 eV per atom below their measured enthalpies.", "The cohesive energy is relative to free atoms, and not to free molecules.", "An organic compound can lie far above the hull and still keep, since its bonds change only over high barriers.", "The groups are judged by their atoms' distances, and leave out bonds to metals.", "A label such as C1 counts that element's sites, in the structure's order.", "The formation energy is relative to graphite, H₂ molecules, O₂ molecules and N₂ molecules.", "Our list of phases has no other structure of this formula, so none was compared.", "In a crystal of molecules, the gap in r²SCAN+rVV10 was typically 35 to 45% narrower than by G₀W₀ in our tests."], "values": {"formation_energy_eV_per_atom": -0.375, "energy_above_hull_meV_per_atom": 85, "cohesive_energy_eV_per_atom": 4.48, "band_gap_eV": 3.72, "gap_is_direct": false, "least_direct_gap_eV": 3.76, "density_g_per_cm3": 1.36, "volume_Å3_per_atom": 7.93, "magnetic_order": "none", "covalent_groups_of_non_metals_per_formula_unit": {"C6H14N": 2, "C6H6N2O6": 1}, "dimensions_of_bonding": 0, "is_polar": false, "nearest_neighbours_Å": {"H–N": 1.02, "C–H": 1.09, "C–O": 1.24}, "neighbours": {"C1": "1 H at 1.10 Å, 1 N at 1.49 Å and 2 C at 1.52 Å", "C2, C3, C4, C5 and C6": "2 H at 1.09 to 1.10 Å (107° apart) and 2 C at 1.52 to 1.53 Å (C–C–C 110 to 112°)", "C7": "2 O at 1.25 and 1.26 Å (126° apart) and 1 C at 1.54 Å", "C8": "1 O at 1.24 Å, 1 N at 1.33 Å (O–C–N 124°) and 1 C at 1.53 Å", "C9": "2 H at 1.09 Å (109° apart), 1 N at 1.44 Å and 1 C at 1.54 Å (N–C–C 112°)", "H1, H3, H4, H6, H7, H10, H11, H12, H13, H14, H15, H16 and H17": "1 C at 1.09 to 1.10 Å", "H2, H8 and H9": "1 N at 1.02 to 1.04 Å, facing 1 O at 1.78 to 1.84 Å (N–H···O 152 to 168°)", "H5": "1 N at 1.06 Å, facing 1 O at 1.65 Å (N–H···O 170°)", "O1, O2 and O3": "1 C at 1.24 to 1.26 Å", "N1": "3 H (2 at 1.04 and 1 at 1.06 Å) and 1 C at 1.49 Å", "N2": "1 H at 1.02 Å and 2 C at 1.33 and 1.44 Å (C–N–C 119°)"}, "lowest_mixture_of_other_formulas": [{"formula": "NH3·H2O", "space_group": "Pbca", "share_of_atoms": 0.452, "formation_energy_eV_per_atom": -0.675}, {"formula": "C", "share_of_atoms": 0.25}, {"formula": "CH4", "space_group": "I-43m", "share_of_atoms": 0.202, "formation_energy_eV_per_atom": -0.258, "structure_is_from": "the Materials Project"}, {"formula": "H2O", "space_group": "R-3", "share_of_atoms": 0.097, "formation_energy_eV_per_atom": -1.067, "structure_is_from": "the Materials Project"}], "energy_above_that_mixture_meV_per_atom": 85}, "structure": {"cell": {"a": 4.982, "b": 9.456, "c": 10.644, "alpha": 80.73, "beta": 84.76, "gamma": 85.54}, "sites": [["C", "2i", 0.0097, 0.2745, 0.1496], ["C", "2i", 0.0931, 0.7539, 0.7104], ["C", "2i", 0.0922, 0.4762, 0.3236], ["C", "2i", 0.1543, 0.613, 0.6578], ["C", "2i", 0.1974, 0.5023, 0.1829], ["C", "2i", 0.2585, 0.3615, 0.1298], ["C", "2i", 0.392, 0.1305, 0.8038], ["C", "2i", 0.4539, 0.0534, 0.5454], ["C", "2i", 0.4103, 0.8061, 0.3063], ["H", "2i", 0.0615, 0.1804, 0.3437], ["H", "2i", 0.0961, 0.9251, 0.8823], ["H", "2i", 0.0388, 0.5786, 0.3575], ["H", "2i", 0.0428, 0.5685, 0.1295], ["H", "2i", 0.1223, 0.1579, -0.0005], ["H", "2i", 0.1494, 0.6672, 0.9065], ["H", "2i", 0.2252, 0.6352, 0.5567], ["H", "2i", 0.1511, 0.9314, 0.4243], ["H", "2i", 0.2406, 0.0808, 0.1385], ["H", "2i", 0.2717, 0.8164, 0.6995], ["H", "2i", 0.2503, 0.4197, 0.3817], ["H", "2i", 0.3181, 0.5504, 0.7075], ["H", "2i", 0.2221, 0.7882, 0.2675], ["H", "2i", 0.3274, 0.3811, 0.0282], ["H", "2i", 0.3779, 0.5639, 0.1691], ["H", "2i", 0.42, 0.2968, 0.1798], ["H", "2i", 0.4997, 0.2973, 0.6502], ["O", "2i", 0.2135, 0.0927, 0.5652], ["O", "2i", 0.2226, 0.2171, 0.8497], ["O", "2i", 0.4171, 0.9969, 0.842], ["N", "2i", 0.0721, 0.1362, 0.0992], ["N", "2i", 0.3471, 0.9012, 0.3996]], "relaxed_in": "r²SCAN+rVV10", "before_relaxation": {"source": "a measured one from the Crystallography Open Database", "space_group": "P-1", "cell": {"a": 5.055, "b": 9.651, "c": 11.101, "alpha": 81.89, "beta": 81.68, "gamma": 83.69}, "sites": [["C", "2i", 0.0179, 0.274, 0.154], ["C", "2i", 0.0811, 0.7496, 0.7102], ["C", "2i", 0.1104, 0.4715, 0.3175], ["C", "2i", 0.1351, 0.611, 0.657], ["C", "2i", 0.2095, 0.4933, 0.1817], ["C", "2i", 0.2654, 0.3551, 0.1277], ["C", "2i", 0.3748, 0.1267, 0.8043], ["C", "2i", 0.4451, 0.0516, 0.5453], ["C", "2i", 0.4472, 0.8082, 0.3084], ["H", "2i", 0.0526, 0.1901, 0.3319], ["H", "2i", 0.0626, 0.9139, 0.8753], ["H", "2i", 0.0655, 0.562, 0.3473], ["H", "2i", 0.0758, 0.5532, 0.1394], ["H", "2i", 0.1118, 0.152, 0.0218], ["H", "2i", 0.125, 0.671, 0.888], ["H", "2i", 0.1872, 0.6292, 0.5691], ["H", "2i", 0.2035, 0.9266, 0.4221], ["H", "2i", 0.2208, 0.0893, 0.1332], ["H", "2i", 0.2447, 0.7967, 0.6972], ["H", "2i", 0.2519, 0.421, 0.3612], ["H", "2i", 0.2831, 0.5552, 0.6925], ["H", "2i", 0.2862, 0.7823, 0.2825], ["H", "2i", 0.3167, 0.3736, 0.0397], ["H", "2i", 0.3727, 0.5407, 0.1685], ["H", "2i", 0.4134, 0.2991, 0.1629], ["H", "2i", 0.4575, 0.2769, 0.6559], ["O", "2i", 0.2023, 0.0874, 0.566], ["O", "2i", 0.2095, 0.2087, 0.8586], ["O", "2i", 0.4112, 0.9966, 0.8356], ["N", "2i", 0.0781, 0.1364, 0.1033], ["N", "2i", 0.3705, 0.9014, 0.4013]]}}, "measured": ["Measured at an unlisted temperature: a = 5.055 Å, b = 9.651 Å, c = 11.101 Å, α = 81.89°, β = 81.68° and γ = 83.69° (Journal of the American Chemical Society, 2009; COD 4103762). The relaxed volume is 6.9% smaller. In the measured cell, the relaxed fractional coordinates put every atom but H within 0.20 Å of its measured place, and every H within 0.39 Å. A measured place of H is often rough, above all where it was found with X-rays, which hardly see H and put it too near the atom that it is bonded to."], "notes_on_the_results": {"notes": ["DFT reaches this structure both by itself and after a learned potential has taken the relaxation's first steps. No distortion of lower symmetry was looked for, except any that an order of spins or orbitals brings, so the crystal may be unstable against one.", "Its volume ends 7% smaller than in the measured structure from which it began. The calculation leaves out thermal and zero-point expansion.", "The strongest bonds, judged by their lengths, form separate C₆H₁₄N and C₆H₆O₆N₂ groups, and the shortest contact between those is H–O at 1.65 Å. Between atoms other than H it is O–N at 2.70 Å.", "No moments survive from a start with parallel spins.", "The band gap is indirect, from the zone-boundary point k = (0.5, 0, 0) to the zone-boundary point k = (0, 0.5, 0). The least direct gap lies at the zone-boundary point k = (0, 0.5, 0.5). Here k is in the reciprocal axes of the conventional cell."]}, "run_times": {"relaxation_and_ground_state": ["The learned potential PET-MAD, first guess at the structure, which DFT may not use (62 atoms): 29 s on 4 vCPUs (Intel Xeon).", "r²SCAN+rVV10 single point, 2 runs (62 atoms, 20 k-points, spin-polarised): 12 to 13 s each on 16 vCPUs (AMD EPYC).", "r²SCAN+rVV10 relaxation, 5 runs (62 atoms): from 9 s (20 k-points, 2 steps) to 27 s (20 k-points, 13 steps) on 16 vCPUs (AMD EPYC), summing to 94 s.", "r²SCAN+rVV10 single point with band energies, 2 runs (62 atoms, 20 k-points): 17 s (bands at 87 k-points) and 17 s (bands at 68 k-points) on 16 vCPUs (AMD EPYC).", "Together these used 43 vCPU-minutes."]}}